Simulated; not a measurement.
{"formula": "BaPd5In2", "space_group": "Immm", "property": "electric field gradients and quadrupole couplings", "method": {"name": "r²SCAN", "program": "our DFT code", "known_error": "In our tests on 74 crystals, 83 quadrupole couplings of various elements lay typically 10% from the measured ones, and within 25% four times in five, though small ones can be far off."}, "notes": ["The gradients are for atoms at rest. Vzz is the tensor's principal value of largest size. A coupling is the size of eQVzz/h, for the isotope's tabulated quadrupole moment Q (Stone, IAEA, INDC(NDS)-0833, 2021). A site's number counts its element's sites in the structure's order.", "Spin–orbit coupling is left out, which can move the gradients at and beside In. In our tests it moved some heavy elements' by next to nothing, and Bi's in Bi₂Se₃ by over half."], "caution": "Some of these results are doubtful; see the notes after them.", "values": {"sites": {"Ba": {"Vzz_1e21_V_per_m2": -3.39, "asymmetry": 0.14, "isotope": "137Ba", "quadrupole_coupling_size_MHz": 19.3, "highest_NQR_line_MHz": 9.69}, "Pd1": {"Vzz_1e21_V_per_m2": -4.02, "asymmetry": 0.52, "isotope": "105Pd", "quadrupole_coupling_size_MHz": 64.1, "highest_NQR_line_MHz": 18.4}, "Pd2": {"Vzz_1e21_V_per_m2": -4.21, "asymmetry": 0.79, "isotope": "105Pd", "quadrupole_coupling_size_MHz": 67.2, "highest_NQR_line_MHz": 18.4}, "In": {"Vzz_1e21_V_per_m2": 7.88, "asymmetry": 0.39, "Vzz_axis": "along a", "isotope": "115In", "quadrupole_coupling_size_MHz": 147, "highest_NQR_line_MHz": 24.2}}}, "structure": {"cell": {"a": 4.175, "b": 7.144, "c": 11.086}, "sites": [["Ba", "2a", 0, 0, 0], ["Pd", "2d", 0.5, 0, 0.5], ["Pd", "8l", 0, 0.1924, 0.371], ["In", "4j", 0.5, 0, 0.264]], "relaxed_in": "r²SCAN", "starting_structure": "a calculated one from the Alexandria database"}, "ground_state": {"method": "r²SCAN", "program": "our DFT code", "energy_above_hull_meV_per_atom": 103, "magnetic_order": "none"}, "notes_on_the_results": {"notes": ["By Löwdin's projections, In's p orbital along the axis of Vzz holds 0.57 electrons, and the two across it 0.68 each on average. These counts move charge from anions to cations, so they compare only between sites with like neighbours, and to about 0.03 electron. In our tests an imbalance of under 0.2 electron followed the gradient poorly.", "The gradient at Pd1 and Pd2 is what is left of large parts that cancel. In our repeats of gradients over 0.3 × 10²¹ V/m² that passed our other checks, our DFT code's and VASP's sizes differed by over a quarter at 3 of 36 sites of Pd and 12 of 55 of Pt.", "At Ba, Pd1 and Pd2, a coarser mesh of k-points may change the gradient by up to a quarter, or by 0.04 × 10²¹ V/m² where it is small."]}, "run_times": {"this_property": ["Our DFT code, r²SCAN single point with electric field gradients, 2 runs (8 atoms): 10 s (1,215 k-points) and 18 s (2,400 k-points) on 16 vCPUs (AMD EPYC).", "Our DFT code, r²SCAN single point (8 atoms, 540 k-points): 32 s on 4 vCPUs (Intel Xeon).", "Together these used 9.6 vCPU-minutes."]}}